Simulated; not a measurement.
{"formula": "Ni2CuAl", "space_group": "P4/mmm", "property": "relaxed structure and formation energy", "method": {"name": "r²SCAN", "program": "dft", "known_error": "On alloys and other crystals with few anions or none in our tests, it missed measured formation enthalpies by 0.05 eV per atom and volumes by 1.5% on average. Its competing phases and elements may have used one too. Put on one zero, their energies agreed within 0.13 meV per atom in nine of ten, but about one magnetic run in fifty ended in another state."}, "notes": ["A learned potential took the relaxation's first steps, and DFT finished it. No distortion of lower symmetry was looked for, except any that an order of spins or orbitals brings, so the crystal may be unstable against one.", "The hull is built from a list of measured and predicted phases of these elements, in the same method. Most of those were relaxed by a learned potential and then loosely by DFT, which in a few left the potential's cell as it was.", "In our tests the cohesive energies of 22 transition metals missed by 0.4 eV per atom on average, and a compound carries its elements' errors in proportion.", "The states at the Fermi level are averaged over about 0.1 eV.", "The formation energy is relative to ferromagnetic fcc Ni, fcc Cu and fcc Al."], "structure": {"cell": {"a": 3.667, "c": 3.332}, "sites": [["Ni", "2e", 0, 0.5, 0.5], ["Cu", "1a", 0, 0, 0], ["Al", "1c", 0.5, 0.5, 0]], "relaxed_in": "r²SCAN", "before_relaxation": {"source": "a calculated one from the Open Quantum Materials Database", "space_group": "P4/mmm", "cell": {"a": 3.68, "c": 3.394}, "sites": [["Ni", "2e", 0, 0.5, 0.5], ["Cu", "1a", 0, 0, 0], ["Al", "1c", 0.5, 0.5, 0]]}}, "values": {"formation_energy_eV_per_atom": -0.387, "energy_above_hull_meV_per_atom": 0, "cohesive_energy_eV_per_atom": 4.59, "band_gap_eV": 0.0, "states_at_fermi_level_per_eV_per_atom": 0.23, "unenhanced_sommerfeld_coefficient_mJ_per_K2_per_mol_of_atoms": 0.55, "density_g_per_cm3": 7.71, "volume_Å3_per_atom": 11.2, "magnetic_order": "none", "dimensions_of_bonding": 3, "is_polar": false, "nearest_neighbours_Å": {"Ni–Al": 2.48, "Ni–Cu": 2.48}, "neighbours": {"Ni": "4 Cu at 2.48 Å, 4 Al at 2.48 Å and 4 Ni at 2.59 Å [cuboctahedron]", "Cu": "8 Ni at 2.48 Å and 4 Al at 2.59 Å [cuboctahedron]", "Al": "8 Ni at 2.48 Å and 4 Cu at 2.59 Å [cuboctahedron]"}, "shortest_distances_of_other_pairs_Å": {"Cu–Cu": 3.33, "Al–Al": 3.33}, "lowest_mixture_of_other_formulas": [{"formula": "Ni2Al", "space_group": "Pmma", "share_of_atoms": 0.75, "formation_energy_eV_per_atom": -0.515, "structure_is_by_analogy": true}, {"formula": "Cu", "share_of_atoms": 0.25}], "energy_above_that_mixture_meV_per_atom": -1}, "measured": ["Measured on Ni2CuAl (alloy, Pm-3m): formation enthalpy -155.6 kJ/mol (high-temperature direct reaction calorimetry).", "Measured on Ni2CuAl (alloy, Pm-3m): formation enthalpy -155.6 kJ/mol, or -0.4032 eV/atom (high-temperature direct reaction calorimetry)."], "notes_on_the_results": {"notes": ["Another structure of this formula, one built by analogy with a form of Pd₂CuAl, in space group Fm-3m, lies 24 meV per atom above the crystal.", "The relaxed crystal is itself among the listed phases, one built by analogy with a form of Pt₂CuAl.", "No lower state came from starting with parallel spins.", "Its electrons could fill whole bands, but these overlap the next by at least 1.21 eV."]}, "run_times": {"relaxation_and_ground_state": ["The learned potential PET-OMat, first guess at the structure, which DFT may not use (4 atoms): 10 s on 4 vCPUs (AMD EPYC).", "r²SCAN single point, 4 runs (4 atoms): from 8 s (686 k-points, light settings) to 11 s (686 k-points, spin-polarised, light settings) on 4 vCPUs (AMD EPYC), summing to 40 s.", "r²SCAN relaxation (4 atoms, 784 k-points, 6 steps): 17 s on 4 vCPUs (AMD EPYC).", "r²SCAN relaxation (4 atoms, 4,536 k-points, 4 steps): 10 s on 16 vCPUs (AMD EPYC).", "r²SCAN single point with band energies (4 atoms, 972 k-points, bands at 410 k-points): 17 s on 4 vCPUs (AMD EPYC).", "Together these used 8.3 vCPU-minutes."]}}